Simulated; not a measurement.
{"formula": "Ca3Ag4Si2", "space_group": "C2/m", "property": "orbital make-up of the electronic states", "method": {"name": "r²SCAN, with Löwdin's projections of the states", "program": "our DFT code", "known_error": "In our tests on 61 crystals, our DFT code and VASP agreed within 0.05 eV on a centre and 1 point on a share nine times in ten, but another choice of orbitals often changes a share by 10 to 60% of itself, and typically moves a centre by 0.1 eV, or by 0.3 for an early metal's d and 0.7 for a metal's p."}, "notes": ["Our DFT code projects the states on free atoms' orbitals, made orthogonal by Löwdin's method, and our own script averages over energy, so counts and shares are approximate.", "A shell's centre is the mean energy of the middle 80% of its filled states, over all its element's atoms, and its marks are the means around their 10% and 90% points. Its count includes its share of the bonds, so a formally empty shell has one too.", "Energies are from the Fermi level, and states are counted down to −12 eV, or −17 for Si 3p. A shell may have gaps between its marks, so its centre is a mean and needn't be a level. Weight in a distant band can pull a mark far out, and the centre too.", "Densities of states are of both spins, and are converged to about 5%, except beside narrow peaks and in dips. Those at the Fermi level are averaged over about 0.1 eV, so beside a steep edge they take in its tail.", "The rest of the states lies in shells that aren't named, such as most elements' outer s, or in no orbital, as between the atoms. Most metals' empty p shells aren't projected on, so their neighbours' counts and shares take in part of that weight.", "The empty d shell of Ca is projected on for the shares, and not for the counts.", "The d shell of Ca is wide enough to take in part of the neighbours' states, so its weight at the Fermi level can be too high."], "structure": {"cell": {"a": 10.951, "b": 4.493, "c": 8.67, "beta": 107.79}, "sites": [["Ca", "2a", 0, 0, 0], ["Ca", "4i", 0.3296, 0, 0.3405], ["Ag", "4i", 0.0557, 0, 0.3756], ["Ag", "4i", 0.2929, 0, 0.9387], ["Si", "4i", 0.4052, 0, 0.723]], "relaxed_in": "r²SCAN", "starting_structure": "a calculated one from the Alexandria database"}, "values": {"filled_shells": {"Ag 4d": {"electrons_per_atom": 9.8, "centre_eV": -5.02, "lower_mark_eV": -5.8, "upper_mark_eV": -4.1}, "Si 3p": {"electrons_per_atom": 3.8, "centre_eV": -1.99, "lower_mark_eV": -5.3, "upper_mark_eV": -0.3}}, "states_at_the_fermi_level_per_eV_per_atom": 0.52, "mean_states_per_eV_per_atom_in_ranges_from_the_fermi_level": {"−1.5 to 0 eV": 0.49, "−0.3 to 0 eV": 0.54, "0 to 0.3 eV": 0.43, "0 to 1.5 eV": 0.33}, "shares_at_the_fermi_level_percent": {"Si 3p": 49, "Ca 3d": 25, "Ag 4d": 8, "the rest": 18}, "states_at_the_fermi_level_per_eV_per_atom_of_its_element": {"Ca 3d": 0.38, "Ag 4d": 0.089, "Si 3p": 1.15}}, "ground_state": {"method": "r²SCAN", "program": "our DFT code", "energy_above_hull_meV_per_atom": 74, "magnetic_order": "none"}, "notes_on_the_results": {"notes": ["Within 1.5 eV of the Fermi level the density of states, per eV and atom and averaged over about 0.1 eV, is highest (0.67) at −0.80 eV. It stays above half of that from −1.38 to +0.28 eV. Within 1.5 eV of the Fermi level it is lowest (0.21) at +0.65 eV."]}, "run_times": {"this_property": ["Our DFT code, r²SCAN single point with density of states, 2 runs (9 atoms, 405 k-points, 2,048-point k-mesh for the density of states): 73 to 92 s each on 16 vCPUs (Intel Xeon).", "Of these, the runs added for the analysis of the shells (methods run: r²SCAN) used 19 vCPU-minutes.", "Of these, the runs added for the analysis of the Fermi level (methods run: r²SCAN) used 25 vCPU-minutes.", "A calculation may also rest on runs that weren't added for it."]}}